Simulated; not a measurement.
{"film": "amorphous La₂O₃", "guest": "Pb", "method": "Plane-wave PAW DFT in our DFT code, at Γ, in fixed periodic cells with one added atom of the guest. Many starts were proposed by a learned potential, and r²SCAN found every structure here, with a cutoff of 330 eV, coarse grids and a held total spin. Energies are single points at those structures, with a free spin and the program's search for lower electronic states, in r²SCAN, r²SCAN+rVV10 and PBEsol at 570 eV, and in HSE06 and DD-PBE0 at 510 eV. (The cutoffs are smooth, and the program's warnings quote their upper ends, 10% higher.) Another method may prefer another site, spin or path than r²SCAN's. DD-PBE0 is PBE0 with 1/ε∞ of exact exchange, here 0.24. A full shell with a wide gap was tested for a magnetic state only in r²SCAN. There is no spin–orbit coupling, and no thermal or zero-point term. A cell's highest filled and lowest empty Kohn–Sham levels are given where they lie at the guest, shifted for its images, which can put them outside the gap.", "cells": "The film is modelled by 6 periodic cells, with no surface, which were chosen from 9 for a low energy and a wide gap. First the learned potential PET-MAD-S 1.6 quenched them from the melt at a median rate of about 400 K/ps, with springs to keep hot anions from pairing. r²SCAN, in an earlier build of our DFT code, then aged each by keeping whichever of over 100 local disturbances lowered it, and r²SCAN+rVV10 relaxed it to zero stress. This record uses 1 of them. Cell 2 is left out, as its film partly crystallised during the searches. Cell 3 is left out, as its film partly crystallised during the searches.", "check_against_measurements": "We found no measured energy of solution or charge level to check these against. Ten ions' bonds in silica, two silicate glasses and As₂Se₃ were a mean of 3.7% from those in X-ray absorption, and mostly too long, which missed our mark of 3%. The measured ions have compensating charges nearby, which these lack, and six are in a glass of another composition.", "known_errors": "Cells scatter by a median 0.14 eV, and in 10 trials another seed's first search moved the stablest energy by a mean of 0.15 eV (each about 6% of a typical one), and at worst by 0.65 eV. In cells four times as large, 9 energies at charge +1 moved by a mean of 0.02 eV (about 1%), 16 at +2 by 0.10 eV (2%), and 10 at higher charges by 0.25 eV (5%), and at worst by 0.53 eV. About a tenth of charged sites have a potential that is centred away from the guest, and can be further off. VASP's r²SCAN, at the same structures, differed from 21 energies of solution by a mean of 0.04 eV (1.5%). A search twice as hard found a site over 0.1 eV lower for 16 of 81 charges, and ended that much higher for 3. Real films have rarer and deeper sites, and other defects, than a few small cells do, and their density may differ.", "film_alone": {"atoms_in_a_cell": {"La": 42, "O": 63}, "density_g_per_cm3": 6.28, "r²SCAN_permittivity_at_Γ_as_a_median_of_three_cells": {"static": 26.45, "optical": 4.24}, "gap_at_Γ_eV": {"r²SCAN": 3.87, "r²SCAN+rVV10": 3.78, "PBEsol": 3.37, "HSE06": 4.91, "DD-PBE0": 5.56}}, "definitions": "An energy of solution is that of moving one atom from its own crystal (fcc Pb, relaxed in each semilocal method on a dense mesh), or from the vacuum, to the lowest site found in a cell. Any electrons go to or from the middle of that method's gap. A real contact sets another Fermi level, and each eV higher adds the charge × 1 eV, so a negative energy needn't mean that the metal dissolves. A charge is the whole cell's, and needn't be the guest's oxidation state. Its images are corrected by Kumagai and Oba's scheme. Charges from 0 to +4 were tried. A learned potential relaxed over 100 starts in a cell, in its voids and its bonds, and at each charge r²SCAN relaxed the lowest few and some others. In cell 2 r²SCAN also started from low sites found there for Bi, Sb and Mg. In cell 3 r²SCAN also started from low sites found there for Bi. The guest replaces no atom, so a slow reaction with the film could end lower. A charge has values only if r²SCAN leaves no loose electron, hole or spin in the film in at least half of the cells, though the film's own bonds may take up or give a pair of electrons. A level under 0 or over the gap lies in a band. Two of the film's atoms count as bonded up to 0.33 Å over their covalent radii's sum, unless both are Si, Ge, B or P and they share two or more N, O or C neighbours. A bond is listed as broken or made only if their distance also changes by over 0.5 Å, and a metal's contacts with metals, Si or Ge aren't listed.", "stablest_charge_at_mid-gap": {"r²SCAN": "+2", "r²SCAN+rVV10": "+2", "PBEsol": "+2", "HSE06": "+2", "DD-PBE0": "+2"}, "references'_moments_μB": {"the_free_atom": 2.0}, "mean_charge_levels_over_the_valence_edge_eV": {"r²SCAN": {"+4/+2": 0.49, "+2/0": 2.25}, "r²SCAN+rVV10": {"+4/+2": 0.47, "+2/0": 2.24}, "PBEsol": {"+4/+2": 0.25, "+2/0": 1.9}, "HSE06": {"+4/+2": 1.18, "+2/0": 2.87}, "DD-PBE0": {"+4/+2": 1.5, "+2/0": 3.21}}, "methods_agree_on": {"the_stablest_charge": true, "the_sign_from_its_crystal": true, "the_sign_from_the_free_atom": true}, "by_charge": {"0": {"mean_from_its_crystal_eV": {"r²SCAN": 1.21, "r²SCAN+rVV10": 0.94, "PBEsol": 0.82}, "mean_from_the_free_atom_eV": {"r²SCAN": -1.6, "r²SCAN+rVV10": -2.16, "PBEsol": -2.52, "HSE06": -1.53, "DD-PBE0": -1.53}, "r²SCAN_lowest_sites": {"cell 1": {"film's_bonds_changed": {"broken": {"La–O": 27}, "made": {"La–O": 26}}, "guest's_Bader_charge_e": 0.07, "cell's_moment_μB": 0, "highest_filled_level": {"over_the_film's_valence_edge_eV": 1.63, "share_on_the_guest": 0.46}, "lowest_empty_level": {"over_the_film's_valence_edge_eV": 3.26, "share_on_the_guest": 0.22}}}}, "+4": {"r²SCAN_lowest_sites": {"cell 1": {"charge_correction_in_that_eV": 0.65, "film's_bonds_changed": {"broken": {"La–O": 15}, "made": {"La–O": 10}}, "guest's_Bader_charge_e": 2.03, "cell's_moment_μB": 0, "lowest_empty_level": {"over_the_film's_valence_edge_eV": 2.28, "share_on_the_guest": 0.25}}}}}, "charges_with_no_value": {"+3": "In r²SCAN a hole lies in the film, or in a new bond between its anions, in most or all of the cells."}, "run_times": ["the guest's starting places, by geometry alone: 6 s on 4 vCPUs (AMD EPYC 9755).", "relaxations with a learned potential, and not DFT, 10 runs (106 atoms): 3 to 11 s each on one shared H100.", "relaxations at each charge, in r²SCAN at the searches' cutoff, in our DFT code (106 atoms): 235 s on one H100.", "relaxations at each charge, in r²SCAN at the searches' cutoff, in our DFT code (106 atoms): 3,945 s on 4 vCPUs (AMD EPYC 9755).", "single points in r²SCAN, then r²SCAN+rVV10, then PBEsol, with the search for lower states, in our DFT code, 6 runs (105 to 106 atoms): 85 to 503 s each on 8 vCPUs (AMD EPYC, AMD EPYC 9755).", "single points in HSE06, then DD-PBE0, with the search for lower states, in our DFT code (105 atoms): 14 s on one H200.", "relaxations of the film with the guest taken out, in r²SCAN at the searches' cutoff, in our DFT code (105 atoms): 1,763 s on 4 vCPUs (AMD EPYC 9755).", "single points in r²SCAN, with the search for lower states, in our DFT code (105 atoms): 565 s on 8 vCPUs (AMD EPYC 9755).", "single points in HSE06, then DD-PBE0, with the search for lower states, in our DFT code, 5 runs (106 atoms): 16 to 39 s each on one H100.", "the free atom in r²SCAN, in our DFT code (1 atoms): 520 s on 8 vCPUs (AMD EPYC).", "the free atom in r²SCAN+rVV10, in our DFT code (1 atoms): 533 s on 8 vCPUs (AMD EPYC).", "the free atom in PBEsol, in our DFT code (1 atoms): 472 s on 8 vCPUs (AMD EPYC).", "the free atom in HSE06, in our DFT code (1 atoms): 110 s on 8 vCPUs (AMD EPYC).", "the free atom in DD-PBE0, in our DFT code (1 atoms): 127 s on 8 vCPUs (AMD EPYC).", "the guest's own crystal, relaxed in r²SCAN, in our DFT code (1 atoms): 16 s on 8 vCPUs (AMD EPYC).", "the guest's own crystal, relaxed in r²SCAN+rVV10, in our DFT code (1 atoms): 16 s on 8 vCPUs (AMD EPYC).", "the guest's own crystal, relaxed in PBEsol, in our DFT code (1 atoms): 12 s on 8 vCPUs (AMD EPYC)."]}